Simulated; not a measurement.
{"formula": "Ca2SeS", "space_group": "P4/nmm", "property": "Seebeck coefficient against doping and temperature", "of": {"carriers": "holes"}, "method": {"name": "Boltzmann equation at a constant relaxation time, on HSE06's bands with spin–orbit coupling, as our own script fitted them to its levels and r²SCAN's", "program": "The DFT code and BoltzTraP2 26.3.1", "known_error": "In our only tests with gaps over 1 eV in r²SCAN, on three oxides and TiCoSb, whose gaps reach 2.2 eV, it fell short of all 14 measured coefficients, typically by a third. Our checks add no k-points between the lines that a note describes, so a value can occasionally be off by several times what they show, above all where many bands cross near an edge, as in a supercell."}, "notes": ["Each mass is that of one parabolic band with as many holes and the same conductivity or Seebeck coefficient.", "The values without an axis are for grains of all orientations side by side.", "While one sign of carrier conducts, the coefficient depends on how the relaxation time changes with energy, and not on its length. The second set of values has scattering in proportion to the density of states, which in doped crystals missed measurements by more, nearly always falling short, and sometimes had the wrong sign.", "The highest power factor is sought among the dopings of 10¹⁷ to 10²¹ per cm³ that give the coefficient the carriers' own sign, and leave the Fermi level within 0.5 eV of the gap.", "Doping only moves the Fermi level in the static crystal's bands, which is crude at 10²¹ per cm³. Phonon drag and polarons are left out, and whether the crystal can be so doped or so heated isn't calculated.", "The remaining notes are on the crystal's structure and ground state.", "The gap in r²SCAN is typically 20 to 30% too narrow, by our tests."], "values": {"net_doping_per_cm3": [1e+18, 1e+19, 1e+20, 1e+21], "seebeck_coefficient_microvolt_per_K": {"300 K": [451, 262, 117, 30], "600 K": [568, 371, 190, 63], "900 K": [630, 433, 243, 95]}, "seebeck_coefficient_with_scattering_by_density_of_states_microvolt_per_K": {"300 K": [371, 183, 60, 6], "600 K": [485, 291, 123, 18], "900 K": [552, 355, 171, 35]}, "seebeck_coefficient_by_axis_microvolt_per_K": {"a": {"300 K": [449, 259, 115, 31], "600 K": [565, 369, 189, 64], "900 K": [629, 432, 242, 97]}, "c": {"300 K": [467, 278, 130, 24], "600 K": [582, 385, 200, 57], "900 K": [637, 439, 246, 88]}}, "conductivity_over_relaxation_time_1e18_per_ohm_m_s": {"300 K": [0.043, 0.42, 3.5, 24], "600 K": [0.035, 0.35, 3.2, 23], "900 K": [0.03, 0.3, 2.9, 22]}, "conductivity_over_relaxation_time_by_axis_1e18_per_ohm_m_s": {"a": {"300 K": [0.057, 0.55, 4.6, 30], "600 K": [0.045, 0.45, 4.1, 29], "900 K": [0.039, 0.39, 3.7, 28]}, "c": {"300 K": [0.015, 0.15, 1.4, 10], "600 K": [0.014, 0.14, 1.4, 10], "900 K": [0.013, 0.13, 1.2, 9.5]}}, "fermi_level_below_the_valence_band_top_eV": {"300 K": [-0.07, 0.0, 0.09, 0.33], "600 K": [-0.2, -0.08, 0.06, 0.32], "900 K": [-0.37, -0.19, 0.01, 0.3]}, "conductivity_mass_in_electron_masses": {"300 K": [0.66, 0.68, 0.8, 1.2], "600 K": [0.8, 0.81, 0.87, 1.2], "900 K": [0.93, 0.93, 0.97, 1.3]}, "seebeck_mass_in_electron_masses": {"300 K": [0.72, 0.75, 0.94, 1.0], "600 K": [0.89, 0.9, 0.95, 1.1], "900 K": [0.96, 0.97, 0.99, 1.1]}, "highest_power_factor_over_relaxation_time_1e10_W_per_m_K2_s": {"300 K": 4.9, "600 K": 12, "900 K": 21}, "doping_at_that_power_factor_per_cm3": {"300 K": 1e+20, "600 K": 2e+20, "900 K": 4e+20}, "seebeck_coefficient_at_that_power_factor_microvolt_per_K": {"300 K": 111, "600 K": 146, "900 K": 144}, "gap_of_these_bands_eV": 2.98}, "structure": {"origin_choice": 2, "cell": {"a": 4.117, "c": 11.626}, "sites": [["Ca", "2c", 0.25, 0.25, 0.1198], ["Ca", "2c", 0.25, 0.25, 0.6309], ["Se", "2c", 0.25, 0.25, 0.3731], ["S", "2c", 0.25, 0.25, 0.8774]], "relaxed_in": "r²SCAN", "starting_structure": "a calculated one from the Open Quantum Materials Database"}, "ground_state": {"method": "r²SCAN", "program": "dft", "energy_above_hull_meV_per_atom": 11, "magnetic_order": "none"}, "notes_on_the_results": {"notes": ["The bands are r²SCAN's, corrected by a fit to HSE06's own levels at 54 k-points. Near the edges the fit misses a point that is left out of it by about 1 meV, on average.", "The bands have a gap of 2.98 eV, against a gap of 2.46 eV in r²SCAN with spin–orbit coupling.", "Within 0.3 eV of their top, the valence bands have maxima at Γ (one valley) and at Γ (one valley, 0.08 eV lower).", "The sums count the calculated bands' states within 1.2 eV of the band edges, with BoltzTraP2's limit on the Fermi function's argument (fd._FD_XMAX) set to 60. For the second set, our script finds the mean squared velocity at each energy in bins of 0.005 meV, on up to eight randomly shifted k-meshes.", "BoltzTraP2 interpolated the bands from 620 k-points that symmetry leaves distinct, and misses further points near the edges by about 1 meV. The crystal's lattice planes lie up to 11.6 Å apart, so each k-point near a band edge was put on a line of 16 across the zone, at right angles to those planes. As a check, the sums were repeated with lines of half as many, and with a Fourier series that is smoother from one line to the next, each time with other random shifts. That changes the given tables of Seebeck coefficients and conductivities by 1% or less, with a coefficient's size taken as at least 86 μV/K and at most 500."]}, "run_times": {"this_property": ["r²SCAN+SOC single point with band energies, 3 runs (8 atoms, 50 k-points): from 9 s (bands at 30 k-points) to 23 s (bands at 81 k-points) on 16 vCPUs (Intel Xeon), summing to 55 s.", "r²SCAN+SOC single point with band energies, 2 runs (8 atoms, 50 k-points, bands at 6 k-points): 19 to 30 s each on 4 vCPUs (Intel Xeon).", "Gaussian-process model of a hybrid's correction to the bands, 3 runs: 1 to 2 s each on 4 vCPUs, summing to 4 s.", "HSE06+SOC single point with band energies, 2 runs (8 atoms, 16 k-points, light settings): 87 s (bands at 28 k-points) and 2.3 min (bands at 20 k-points) on 16 vCPUs (Intel Xeon).", "r²SCAN+SOC single point with band energies, 3 runs (8 atoms, 50 k-points): from 25 s to 28 s (both of those: bands at 152 k-points) on 16 vCPUs (Intel Xeon), summing to 79 s.", "BoltzTraP2, band interpolation and Boltzmann transport, 3 runs (8 atoms, 11 bands): from 16 s (343 irreducible k-points) to 29 s (620 irreducible k-points) on 4 vCPUs (AMD EPYC), summing to 68 s.", "BoltzTraP2, band interpolation and search for valleys (8 atoms, 11 bands, 171 irreducible k-points): 7 s on 4 vCPUs (AMD EPYC).", "Together these used 1.7 vCPU-hours."]}}